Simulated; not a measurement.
{"formula": "RbSn2Br5", "space_group": "I4/mcm", "property": "relaxed structure and ground state", "method": {"name": "r²SCAN", "program": "VASP 6.6.1", "in_general": "The crystal is relaxed with density functional theory in VASP, a plane-wave PAW code, using r²SCAN, a meta-GGA functional, with spin. DFT starts from a learned potential's guess (PET-MAD or PET-OMat) where that lies near the starting structure, and from the starting structure too where the guess goes far. A few collinear magnetic orders are tried wherever a moment survives, and the relaxation keeps the starting symmetry unless such an order lowers it. All this is at 0 K, for perfectly ordered crystals, without zero-point energy, spin–orbit coupling, a Hubbard U or long-range dispersion forces. VASP gives the energies, forces and stresses, and our own optimiser moves the atoms and the cell, with the stress corrected for the finite cutoff."}, "structure": {"cell": {"a": 8.49, "c": 15.003}, "sites": [["Rb", "4a", 0, 0, 0.25], ["Sn", "8h", 0.183, 0.683, 0], ["Br", "4c", 0, 0, 0], ["Br", "16l", 0.1618, 0.6618, 0.3666]], "relaxed_in": "r²SCAN", "starting_structure": "a calculated one from the Materials Project", "before_relaxation": {"space_group": "I4/mcm", "cell": {"a": 8.472, "c": 15.096}, "sites": [["Rb", "4a", 0, 0, 0.25], ["Sn", "8h", 0.1815, 0.6815, 0], ["Br", "4c", 0, 0, 0], ["Br", "16l", 0.1631, 0.6631, 0.3672]]}}, "values": {"volume_Å3_per_atom": 33.79, "density_g_per_cm3": 4.44, "formation_energy_eV_per_atom": -1.163, "cohesive_energy_eV_per_atom": 2.89, "band_gap_eV": 2.66, "least_direct_gap_eV": 2.87, "magnetic_order": "none"}, "notes_on_the_results": {"notes": ["Relaxed RbSn₂Br₅: space group I4/mcm, 16 atoms in the primitive cell, 33.79 Å³ per atom, 4.44 g/cm³", "Neighbours: Rb has 10 Br (8 at 3.63 and 2 at 3.75 Å). Sn has 4 Br (2 at 2.73 and 2 at 3.11 Å, the nearest two 94° apart) [SnBr₄, all to one side, with angles of 80, 94 and 150°; 4 more Br at 3.55 Å]. Br1 has 4 Sn at 3.11 Å and 2 Rb at 3.75 Å. Br2 has 1 Sn at 2.73 Å and 2 Rb at 3.63 Å.", "Formation energy: −1.163 eV per atom, from bcc Rb (space group Im-3m), grey Sn (space group Fd-3m) and solid Br₂ (space group Cmce).", "Magnetism: no moments survive from a start with parallel spins.", "Band gap (r²SCAN): 2.66 eV, indirect, from a point near k = (0.3, 0.3, 1) to the zone-boundary point k = (0, 0, 1). The least direct gap is 2.87 eV, at the zone-boundary point k = (0, 0, 1). Here k is in the reciprocal axes of the conventional cell."]}, "run_times": {"this_calculation": ["VASP, r²SCAN single point, 2 runs (16 atoms): 6.6 min (36 k-points) and 1.8 h (16 k-points, spin-polarised, light settings) on 4 vCPUs.", "The learned potential PET-OMat, finite-difference Hessian to precondition DFT's relaxation (16 atoms): 9 s on 4 vCPUs (Intel Xeon).", "VASP, r²SCAN relaxation (16 atoms, 16 k-points, 3 steps): 5.0 min on 16 vCPUs (AMD EPYC).", "VASP, r²SCAN single point with band energies (16 atoms, 16 k-points, bands at 64 k-points): 12 min on 16 vCPUs (AMD EPYC).", "Together these used 12 vCPU-hours."]}}